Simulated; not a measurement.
{"material": "amorphous Zr₅₈Hf₄₂ oxide", "nominal_atomic_percent": {"Hf": 14.0, "O": 66.67, "Zr": 19.33}, "how_its_cells_were_made": "The learned potential PET-MAD-S 1.6 cooled 6 melts of about 100 atoms (starting temperature 4200 to 4500 K) at 93 to 290 K/ps, with its pressure corrected to DFT's, to 45% of their starting temperature, and then to 300 K in a few ps. VASP, in r²SCAN+rVV10 without spin, then relaxed each glass's atoms and volume at 0 K. Springs kept the hot anions from pairing. So fast a quench leaves more disorder than a real glass has, and the composition may really crystallise or unmix.", "cell": "Number 2 of 6. One cell's values scatter about the glass's.", "atoms_in_the_cell": {"Hf": 14, "O": 66, "Zr": 19}, "structure": {"method": "A learned potential's quench, last relaxed in r²SCAN+rVV10 by our DFT code.", "cubic_cell_side_angstrom": 10.771, "positions_angstrom": {"Hf": [[9.89, 5.23, 6.78], [4.81, 9.47, 2.39], [5.92, 1.94, 7.86], [3.25, 10.15, 8.29], [7.93, 10.13, 10.15], [2.14, 4.72, 8.81], [9.41, 2.87, 9.01], [10.37, 10.04, 4.94], [1.03, 2.03, 6.28], [8.84, 1.81, 2.53], [5.78, 4.48, 0.39], [5.49, 8.02, 10.66], [8.23, 4.85, 3.86], [9.63, 5.27, 0.92]], "O": [[1.79, 2.65, 2.25], [4.65, 4.19, 4.03], [7.59, 2.81, 4.0], [1.85, 0.58, 7.43], [0.51, 2.14, 8.91], [4.63, 0.38, 7.19], [7.79, 4.82, 0.06], [7.08, 1.68, 1.64], [1.73, 10.56, 2.26], [9.13, 0.92, 9.56], [8.72, 8.63, 4.86], [3.75, 0.63, 9.79], [1.91, 5.48, 4.52], [9.0, 6.63, 2.5], [5.71, 3.0, 9.71], [4.29, 0.63, 2.01], [9.47, 3.85, 2.48], [3.6, 5.56, 7.8], [3.76, 8.45, 0.87], [4.28, 7.72, 3.34], [7.84, 2.44, 7.75], [4.68, 1.46, 4.38], [7.25, 8.29, 9.59], [9.53, 6.65, 10.25], [0.77, 8.28, 5.2], [6.5, 0.55, 9.34], [10.03, 0.52, 6.61], [9.04, 0.55, 4.06], [0.83, 8.17, 0.53], [10.33, 1.3, 1.37], [0.71, 5.6, 2.02], [2.56, 3.48, 10.27], [10.45, 2.75, 4.66], [5.74, 6.14, 9.92], [9.02, 7.04, 7.33], [8.21, 4.38, 5.8], [1.14, 0.22, 10.41], [6.62, 4.65, 2.41], [6.87, 1.01, 6.01], [8.82, 4.74, 8.44], [6.44, 9.75, 3.6], [1.42, 9.09, 8.52], [10.45, 3.73, 10.66], [2.01, 3.65, 7.09], [3.69, 9.91, 4.21], [8.65, 9.83, 1.26], [9.77, 9.26, 9.44], [5.99, 9.95, 0.6], [0.58, 5.86, 8.05], [2.33, 2.8, 4.78], [7.01, 6.48, 4.34], [10.23, 9.04, 3.0], [4.42, 8.52, 8.99], [1.22, 0.44, 4.8], [2.02, 6.35, 10.09], [4.27, 5.74, 1.41], [4.79, 2.98, 1.34], [10.16, 3.17, 7.04], [3.38, 8.68, 6.63], [4.25, 6.41, 5.45], [1.88, 7.77, 2.94], [6.38, 7.72, 1.82], [4.91, 3.29, 6.79], [6.51, 6.36, 7.44], [6.03, 8.72, 6.33], [10.06, 5.6, 4.7]], "Zr": [[3.57, 4.35, 5.85], [5.68, 2.6, 3.09], [7.75, 6.26, 9.15], [5.42, 10.54, 5.43], [5.22, 1.2, 0.16], [2.49, 6.89, 1.22], [2.7, 1.04, 3.47], [0.39, 7.59, 9.37], [2.86, 7.97, 4.82], [0.21, 10.0, 1.23], [8.01, 8.63, 2.79], [0.1, 7.13, 3.55], [4.67, 7.22, 7.42], [8.58, 2.19, 5.82], [0.13, 0.04, 8.64], [1.21, 2.21, 0.22], [5.23, 6.0, 3.31], [0.93, 3.97, 3.56], [7.53, 7.5, 6.03]]}}, "density": {"method": "The volume that VASP's r²SCAN+rVV10 gave after the learned potential's quench.", "known_error": "It was 4% from the measured density (root mean square) in 45 oxide glasses and dense films.", "g_per_cm3": 7.03}, "thermal_conductivity": {"method": "Calculated by the harmonic theory of Allen and Feldman, in r²SCAN+rVV10 without spin, by our plane-wave PAW DFT code. That relaxed the cell's atoms again at its volume, to 0.003 eV/Å, and found its force constants by perturbation theory, at 500 eV and Γ. They were interpolated to 4×4×4 wavevectors, with the long-ranged forces of the Born charges. A mode's diffusivity sums its couplings to the others by the heat flux, and we gave that sum's delta function a Gaussian's standard deviation of 1.1 meV, which is four spacings of the lower half of the modes. The modes have Bose–Einstein statistics, and the structure is frozen at every temperature. Anharmonicity, the long free paths of sound waves, any electrons' heat and a film's interfaces are left out.", "known_error": "It usually reads low, and it failed its check on films. For about 55 bulk oxide glasses at room temperature, it gave a median 0.8 of the measured value, and 0.65 to 1.1 for eight in ten. About a quarter of those were measured as diffusivities, which we multiplied by our own heat capacities. For 19 oxide and nitride films the median was 0.8 too, but that range was 0.5 to 1.6, and it predicted the changes between one laboratory's films no better than assuming none. In–Zn and In–Ga–Zn oxides read 0.45 to 0.75, and no oxide of Hf or Zr could be checked. Other temperatures are nearly unchecked, and the cold values can be much lower still, as Si₃N₄'s was at 100 K.", "cautions": ["Some of these results are doubtful; see the notes after them."], "at_300_k_w_per_m_k": 0.908, "along_x_y_and_z_at_300_k_w_per_m_k": [0.895, 0.932, 0.898], "by_temperature_w_per_m_k": {"100 K": 0.447, "150 K": 0.623, "200 K": 0.752, "250 K": 0.844, "300 K": 0.908, "400 K": 0.988, "500 K": 1.03, "600 K": 1.06}, "notes_on_the_results": {"cautions": ["In this cell, some interpolated modes away from Γ are imaginary, and are left out."]}}, "dielectric_response": {"method": "Perturbation theory in r²SCAN+rVV10 by our DFT code, on a shifted 2×2×2 mesh, with the ions' part from the harmonic modes at Γ. One soft mode can dominate that part in a cell.", "known_error": "These weren't themselves checked against measurements. In 356 oxide cells both constants were a median 2% above those of a method in VASP, whose static constant erred by about 25% against measured oxides. That one was 1.6 to 1.8 times too high for five of nine films with much La or Zr, and only 0.4 to 0.6 of the four highest measured constants, those of Nb₂O₅, SrTa₂O₆, LaLuO₃ and a bismuth borate.", "electronic_dielectric_constant": 4.51, "static_dielectric_constant": 22.6, "mean_born_charges_e": {"Hf": 5.1, "O": -2.56, "Zr": 5.14}}, "notes_on_the_results": {"remarks": ["1 of the 6 melts showed Bragg peaks at first, and ended amorphous only when cooled again, faster."]}, "run_times": ["r²SCAN+rVV10 relaxation, perturbation theory with a field and Allen–Feldman sums in our DFT code (99 atoms): 687 s on 16 vCPUs (AMD EPYC)."]}